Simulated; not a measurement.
{"property": "capture of carriers at a defect's level", "host": "bixbyite Y₂O₃", "formula": "Y2O3", "space_group": "Ia-3", "defect": "F on a site of O", "symbol": "F_O", "level": "(+1/0)", "series": ["Capture at the levels of F_O in bixbyite Y₂O₃", "Capture at the (+1/0) level of F_O in bixbyite Y₂O₃, alone and with a neighbouring defect", "Capture at the (+1/0) level of defects on a site of O in bixbyite Y₂O₃", "Capture at the (+1/0) level of F on an anion's site, in several hosts"], "method": "Every value is calculated by DFT, and not measured, in our plane-wave PAW DFT code. Each is under its method's name: the screened hybrid HSE06; DD-r²SCAN, which is r²SCAN with a share of 1/ε∞ = 0.267 of unscreened exact exchange; the middle-range hybrid HISS; or plain r²SCAN, whose gap is too narrow. The cell has 160 sites, on r²SCAN's lattice, with one mean-value k-point and smooth cutoffs centred on 510 eV (HSE06 and HISS) and 570 eV (DD-r²SCAN and r²SCAN). Each charge's start came from a search of many sites, shapes and spins in r²SCAN and HSE06, on an earlier build. HSE06 relaxed those starts. To find two states that a downhill path joins, one charge's structure is then given the other charge and relaxed. Each method relaxed both states at those spins, and followed each along the line through the minima, with closed shells kept unpolarised. Lower electronic states were searched for at both minima's structures, and not at the other points. The points take a looser SCF tolerance than the default, which moved a test's energy by under 0.2 meV. Where the carrier leaves its orbital on the defect, the difference of the two curves is extended as a straight line. Levels have Kumagai and Oba's correction (Phys. Rev. B 89, 195205), and count from that method's own band edges. The ions beyond the cell are added, as a second vibration that a point charge displaces, to the relaxation energies, Huang–Rhys factors, light, barriers and cross-sections. Cross-sections follow Alkauskas, Yan and Van de Walle (Phys. Rev. B 90, 075202), on each method's anharmonic curves. All take HSE06's electron–phonon coupling with the bands within 26 meV of the edge, uncorrected for the cell's charge, and a point charge's Sommerfeld factor at HSE06's harmonic mean mass. That analysis is by our own code. There is no spin–orbit coupling, dispersion term, vibrational entropy or narrowing of the gap by vibrations.", "lab_check": {"result": "This kind missed most of the marks that were set before it was compared with measurements. Only its levels passed. The figures are HSE06's, mostly for Si, Ge and GaN, and no gate oxide or silicon nitride was checked.", "levels": "Passed in HSE06 and DD-r²SCAN, and missed in the other two. 55 of 57 were found, and missed by 0.13 eV on average (10% of the gap), and by up to 0.67. DD-r²SCAN's missed by 0.13, HISS's by 0.18 and r²SCAN's by 0.28. Differences within a host missed by 0.14 eV, which is 90% of their mean size, though those over 0.2 eV had the right sign in 93% of pairs. The only three in oxides (Ga₂O₃ and ZnO) were all about 0.4 eV too shallow (34 to 71% of their depth). HSE06's gaps of GaN and AlN are 8% too narrow, and the other hybrids' 5 to 16% too wide. Oxides' gaps may be further off.", "relaxation_energies": "Missed. 20 were too large by 0.17 eV on average (53% of the measured mean), as an offset and not a factor, and the other hybrids' were larger still. In GaN about 0.07 eV of that comes from how the measured ones are defined. Changes within a host were good to 28%, and those over 0.1 eV had the right sign in 96% of pairs. Ten phonon energies were 37% too low, largely as they leave out the ions beyond the cell.", "light": "Missed. All 16 energies were too low, by 0.45 eV on average (17%; DD-r²SCAN's missed by 12% and HISS's by 11%) and by up to 1.3 in ZnO, though changes over 0.2 eV within a host all had the right sign. Ten widths in GaN were within 11% on average, but their order was unreliable.", "cross_sections": "Missed badly. 30 of 44 got a value. The 16 that release under three times their relaxation energy were off by a median factor of 10, and by up to 10⁵. The other 14 were off by a median factor of about 6,000, and by up to 10¹⁰ or more, nearly all too low, as were all 7 at attractive centres.", "barriers": "Missed. The cross-sections' own had a value for only 11, which missed by 0.02 eV on average, or as much as their size. Of the 16 classical barriers on the curves, 8 were under 0.1 eV, and the rest were 0.12 to 2.3 eV. So a high barrier or a small cross-section here doesn't show that the real capture is slow."}, "known_error": "A random sample, of 69 levels of 25 defects, was repeated in HSE06 in a cell about twice as large, at one k-point. In gaps over 2 eV the levels moved by 0.3% of the gap on average, the relaxation energies by 1.5% of their mean and the barriers by 5% of theirs. In narrower gaps those were 1.3%, 7% and 27%, the last mostly in a few cases. Cross-sections typically moved under twofold, but at worst by over 10⁵ (in Ge). By the later, fuller set of those repeats, about one in nine distances between the minima, and one in seven Huang–Rhys factors, moved by 10% or more. Searching 26 crossings in all coordinates changed their barriers by about 20% of their mean, and lowered 5 by over 0.1 eV. In a small cell, VASP's HSE06 repeated 172 sums of the two relaxation energies to 0.3% of their mean in the wider gaps, and to 0.5% in the narrower. In one more it ended in another electronic state, and was 55% higher. A barrier that rests on an extended curve is rough. Searching 61 defects again, with three times the random moves, found a lower state at 7 of their 183 stable charges (4%).", "definitions": "Q is the mass-weighted distance along the straight line from the higher charge's minimum (x = 0) to the lower's (x = 1). A charge's relaxation energy is its energy at the other's structure above its own minimum. Its phonon energy is from the cell's curvature along Q about that minimum, and its Huang–Rhys factor counts the phonons in its relaxation. A barrier on the curves is the least classical energy at which the two states meet, with the carrier at its band's edge. Tunnelling or a crossing off the line can make a real activation energy far lower, and a repulsive centre's field adds to it. Marcus's is (released − λ)²/4λ, for the mean relaxation energy λ, where the two are within twofold. A capture is inverted if it releases more than the final charge's relaxation energy. Light's energies are vertical ones, between the level and that band's edge. They're given where they lie in the gap and both charges keep the carrier on the defect, and don't show that it glows. A width is at half height, for a Gaussian. It takes one vibration along the line for all those in the cell, and so is narrower than they would give wherever soft and stiff ones both take part. A cross-section is for direct capture by many phonons alone, into one final structure, and is the coefficient over √(3kT/m), with the density-of-states mass. It leaves out capture through excited or hydrogen-like states, other vibrations, Auger capture and light, so a real one can be far larger. The carrier is taken to be in its band, though many oxides trap holes by themselves. A host's atom between the sites, with an empty site beside it, has sometimes just swung aside by about 1 Å, with its bonds whole. A small v is a vacancy.", "notes_with_values_in_HSE06_unless_they_name_another_method": ["In this host HSE06 traps a hole with no defect, about 0.13 eV from its band's edge. So a defect binds one only by as much as its level is deeper than that.", "Some of these results are doubtful; see the notes after them."], "band_gap_eV": {"HSE06": 5.66, "DD-r²SCAN": 6.82, "HISS": 6.42, "r²SCAN": 4.67}, "level_above_valence_band_eV": {"HSE06": 5.08, "DD-r²SCAN": 5.81, "HISS": 5.78, "r²SCAN": 4.3}, "distance_between_the_minima_u½Å": {"HSE06": 2.93, "DD-r²SCAN": 2.95, "HISS": 2.94, "r²SCAN": 2.89}, "longest_move_of_an_atom_Å": {"HSE06": 0.18, "DD-r²SCAN": 0.18, "HISS": 0.18, "r²SCAN": 0.17}, "part_of_each_relaxation_energy_from_ions_beyond_the_cell_eV": 0.29, "states": [{"charge": 1, "net_spin_μB": 0, "structure_in_HSE06": "One F lies on a 4-fold site of O, with 4 Y at 2.35 to 2.48 Å and 5 O at 2.87 to 3.02 Å.", "relaxation_energy_eV": {"HSE06": 1.38, "DD-r²SCAN": 1.45, "HISS": 1.47, "r²SCAN": 1.32}, "phonon_energy_meV": {"HSE06": 33, "DD-r²SCAN": 34, "HISS": 34, "r²SCAN": 32}, "Huang_Rhys_factor": {"HSE06": 37.0, "DD-r²SCAN": 38.0, "HISS": 39.0, "r²SCAN": 36.0}}, {"charge": 0, "net_spin_μB": 1, "structure_in_HSE06": "One F lies on a 4-fold site of O, with 4 Y at 2.33 to 2.61 Å and 4 O at 2.86 to 2.94 Å.", "relaxation_is_a_rough_one_from_an_extended_curve_in": "HSE06, DD-r²SCAN, HISS and r²SCAN", "relaxation_energy_eV": {"HSE06": 1.29, "DD-r²SCAN": 1.29, "HISS": 1.4, "r²SCAN": 1.16}, "phonon_energy_meV": {"HSE06": 33, "DD-r²SCAN": 34, "HISS": 34, "r²SCAN": 32}, "Huang_Rhys_factor": {"HSE06": 35.0, "DD-r²SCAN": 34.0, "HISS": 37.0, "r²SCAN": 31.0}}], "electron_capture": {"reaction": "F_O(+1) + e⁻ → F_O(0)", "centre": "attractive", "energy_released_eV": {"HSE06": 0.58, "DD-r²SCAN": 1.0, "HISS": 0.64, "r²SCAN": 0.38}, "barrier_rests_on_an_extended_curve_in": "HSE06, DD-r²SCAN, HISS and r²SCAN", "barrier_on_the_curves_eV": {"DD-r²SCAN": 0.02}, "Marcus's_barrier_eV": {"HSE06": 0.11, "DD-r²SCAN": 0.02, "HISS": 0.11, "r²SCAN": 0.15}, "absorbed_light_that_frees_the_carrier_eV": {"HSE06": 1.96, "DD-r²SCAN": 2.45, "HISS": 2.11, "r²SCAN": 1.69}, "doubts_on_the_cross_section": "A value over 8.2e-14 cm² passes what s-wave scattering allows at 300 K, so it only shows that the capture is very fast.", "direct_multiphonon_cross_section_at_300_K_cm²": {"HSE06": 3e-14, "DD-r²SCAN": 8e-13, "HISS": 2.7e-14, "r²SCAN": 6.6e-15}, "its_range_among_the_hybrids_in_decades": 1.5, "in_HSE06": {"coupling_eV_per_u½Å": 0.1, "coupling_taken_at": "F_O(0)", "Sommerfeld_factor_at_300_K": 9.2, "coefficient_at_300_K_cm³_per_s": 4.9e-07, "cross_section_cm²": {"150 K": 1.4e-14, "450 K": 4.4e-14}, "its_activation_energy_near_300_K_eV": 0.03}}, "hole_capture": {"reaction": "F_O(0) + h⁺ → F_O(+1)", "centre": "neutral", "energy_released_eV": {"HSE06": 5.08, "DD-r²SCAN": 5.81, "HISS": 5.78, "r²SCAN": 4.3}, "barrier_on_the_curves_eV": {"HSE06": "over 2.5", "DD-r²SCAN": "over 2.5", "HISS": "over 2.5"}, "Marcus's_barrier_eV": {"HSE06": "over 2.5", "DD-r²SCAN": "over 2.5", "HISS": "over 2.5", "r²SCAN": 1.89}, "emitted_light_eV": {"HSE06": 3.69, "DD-r²SCAN": 4.36, "HISS": 4.31, "r²SCAN": 2.98}, "its_width_at_0_K_eV": {"HSE06": 0.56, "DD-r²SCAN": 0.57, "HISS": 0.58, "r²SCAN": 0.55}, "doubts_on_the_cross_section": "In HSE06 the capture releases over three times its relaxation energy, where one vibration gives far too little, and other routes usually take over.", "direct_multiphonon_cross_section_at_300_K_cm²": {"HSE06": "under 1e-24", "DD-r²SCAN": "under 1e-24", "HISS": "under 1e-24", "r²SCAN": "under 1e-24"}, "in_HSE06": {"coupling_eV_per_u½Å": 0.012, "coupling_taken_at": "F_O(0)", "Sommerfeld_factor_at_300_K": 1.0}}, "agreement_between_methods": {"the_level_lies": {"in the gap's upper half": "HSE06, DD-r²SCAN, HISS and r²SCAN"}, "the_lower_barrier_on_the_curves_is": {"the electron's": "HSE06, DD-r²SCAN, HISS and r²SCAN"}, "the_electron's_capture_is": {"not inverted": "HSE06, DD-r²SCAN, HISS and r²SCAN"}, "the_hole's_capture_is": {"inverted": "HSE06, DD-r²SCAN, HISS and r²SCAN"}, "range_of_λ_among_the_hybrids_as_percent_of_its_mean": 7}, "atoms_in_HSE06": {"orbital_that_takes_the_carrier": "By Löwdin's projections at x = 0.5 and one k-point, which can make like atoms differ, it has 25% on Y2 (mostly d), 17% on Y8 (mostly d), 15% on Y9 (mostly d) and 14% on Y7 (mostly d), and 11% on the half of the atoms that is furthest from the defect.", "bonds_and_near_distances_that_change_most_Å_from_+1_to_0": ["Y2–F1 2.396 → 2.609", "Y9–O7 2.268 → 2.372", "Y7–O8 2.261 → 2.361", "Y6–O6 2.303 → 2.216", "O3–Y2 2.294 → 2.370", "Y5–O5 2.293 → 2.219"], "columns": "atom | place at x = 0, in Å from the defect's middle | move to x = 1, in Å | moments at x = 0 and 1, in μB | Bader charges likewise", "nearest_atoms": ["F1 | 0.00 0.00 0.00 | 0.02 -0.04 -0.02 | 0.00 0.01 | -0.87 -0.87", "Y1 | 1.73 -1.07 1.19 | 0.00 0.00 0.00 | 0.00 0.00 | 2.23 2.23", "Y2 | -1.44 1.74 0.80 | -0.12 0.09 0.09 | 0.00 0.25 | 2.24 1.86", "Y3 | -1.45 -1.05 -1.62 | 0.00 0.02 0.01 | 0.00 0.00 | 2.25 2.25", "Y4 | 1.34 1.35 -1.59 | -0.03 0.00 0.03 | 0.00 0.00 | 2.23 2.24", "O1 | -2.80 0.39 -0.49 | -0.01 0.02 0.01 | 0.00 0.00 | -1.49 -1.50", "O2 | 2.82 0.48 -0.15 | 0.01 0.00 0.00 | 0.00 0.00 | -1.49 -1.49", "O3 | 0.11 2.85 -0.47 | -0.02 0.01 0.01 | 0.00 0.00 | -1.49 -1.50", "O4 | -0.31 0.49 -2.86 | 0.00 0.00 -0.01 | 0.00 0.00 | -1.49 -1.49", "O5 | -2.40 0.49 2.38 | 0.05 -0.12 -0.01 | 0.00 0.03 | -1.49 -1.50", "Y5 | -1.36 -1.00 3.77 | 0.01 -0.02 0.01 | 0.00 0.01 | 2.25 2.24", "O6 | -2.75 3.27 -0.03 | -0.03 0.08 -0.14 | 0.00 0.03 | -1.48 -1.50", "Y6 | -1.36 4.30 -1.55 | 0.01 0.00 -0.02 | 0.00 0.01 | 2.25 2.24", "Y7 | -4.02 1.30 3.77 | 0.06 0.05 -0.08 | 0.00 0.16 | 2.23 2.17", "Y8 | -1.36 4.30 3.78 | -0.07 -0.07 -0.07 | 0.00 0.14 | 2.24 2.18", "Y9 | -4.38 4.31 1.13 | 0.05 -0.08 0.06 | 0.00 0.17 | 2.23 2.17", "O7 | -5.18 5.68 -0.49 | 0.01 -0.01 0.00 | 0.00 0.00 | -1.49 -1.49", "O8 | -5.62 0.48 5.15 | 0.00 0.01 -0.01 | 0.00 0.00 | -1.49 -1.49"]}, "curves_in_HSE06": {"columns": "x | Q in u½Å | the cell's energy in eV above its own minimum, of F_O(+1) | of F_O(0). Brackets mark a point that the curve leaves out, as one charge's electrons are changing their state there or before it, and a dash one that wasn't obtained.", "points": ["-1.50 | -4.38 | 2.611 | (3.173)", "-1.11 | -3.24 | 1.407 | (1.997)", "-0.73 | -2.14 | 0.605 | (1.216)", "-0.36 | -1.05 | 0.142 | (0.770)", "0.00 | 0.00 | 0.000 | (0.623)", "0.25 | 0.73 | 0.069 | (0.507)", "0.50 | 1.46 | 0.275 | 0.254", "0.75 | 2.20 | 0.615 | 0.066", "1.00 | 2.93 | 1.091 | 0.000", "1.37 | 4.00 | 2.030 | 0.150", "1.73 | 5.06 | 3.240 | 0.607", "2.10 | 6.15 | 4.763 | 1.406", "2.48 | 7.28 | 6.649 | 2.605"]}, "host_crystal": {"primitive_cell_Å": ["5.3045 5.3045 5.3045", "5.3045 -5.3045 -5.3045", "-5.3045 5.3045 -5.3045"], "supercell_matrix": [[-1, 1, 0], [0, -1, 1], [1, 2, 1]], "nearest_image_Å": 15, "means_over_directions_in_r²SCAN": {"optical_permittivity": 3.75, "static_permittivity": 12.8, "mean_longitudinal_optical_phonon_meV": 74}, "masses_of_one_band_and_valley_in_HSE06": {"electron": {"density_of_states": 0.52, "harmonic_mean": 0.52}, "hole": {"density_of_states": 2.9, "harmonic_mean": 2.5}}}, "notes_on_the_results": {"notes_with_values_in_HSE06_unless_they_name_another_method": ["In HISS the carrier changes its orbital on the defect between the minima. The curves keep to one orbital, so barriers beyond that change are less sure."]}, "run_times": ["HSE06 relaxation and search for lower electronic states in our DFT code, 3 runs (160 atoms): 26 to 30 s each on one H100.", "HSE06 in our DFT code: both charges' relaxations, the points of both curves, and the searches for lower electronic states (160 atoms): 236 s on one H100.", "HSE06 relaxation of the perfect supercell, and band edges in the primitive cell, in our DFT code (160 atoms): 20 s on one H200.", "HSE06 electron–phonon couplings with the band edges in our DFT code (160 atoms): 207 s on one H100.", "DD-r²SCAN in our DFT code: both charges' relaxations, the points of both curves, and the searches for lower electronic states (160 atoms): 513 s on one H100.", "DD-r²SCAN relaxation of the perfect supercell, and band edges in the primitive cell, in our DFT code (160 atoms): 19 s on one H100.", "HISS in our DFT code: both charges' relaxations, the points of both curves, and the searches for lower electronic states (160 atoms): 268 s on one H100.", "HISS relaxation of the perfect supercell, and band edges in the primitive cell, in our DFT code (160 atoms): 37 s on one H200.", "r²SCAN in our DFT code: both charges' relaxations, the points of both curves, and the searches for lower electronic states (160 atoms): 1,530 s on 32 vCPUs (AMD EPYC 9755).", "r²SCAN relaxation of the perfect supercell, and band edges in the primitive cell, in our DFT code (160 atoms): 32 s on 32 vCPUs (AMD EPYC 9755)."]}